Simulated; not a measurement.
{"property": "binding energies and charge levels of a defect pair", "host": "germanium", "formula": "Ge", "space_group": "Fd-3m", "defect": "B on a site of Ge next to C on a site of Ge", "symbol": "B_Ge–C_Ge", "method": "The defects' values and the gaps are calculated by DFT, and not measured. The main ones are the hybrid HSE06's, with r²SCAN's beside them where those were obtained. The program is the DFT code, a plane-wave PAW code, at 420 eV, with one mean-value k-point in each supercell. In every functional the cell is held at r²SCAN's lattice, and the host's sites and the distances between them are r²SCAN's. At each charge r²SCAN relaxed many starts in the small cell (sites, bonds made or broken, spins and random moves), and the best of those in the main cell. HSE06 then relaxed the best few at the charges that might be stable, with further starts where a carrier might settle on one atom. In the main cell the lowest states' energies add r²SCAN's change from that k-point to a 2×2×2 mesh. Charged cells have Kumagai and Oba's correction (Phys. Rev. B 89, 195205), by our own code, with the static permittivity. Band edges are the perfect crystal's in the same functional, a hybrid's from a coarse mesh plus r²SCAN's change to a fine one, and they aren't shifted to the measured gap. As a check of the size, r²SCAN's lowest structures were relaxed again in the large cell. There is no spin–orbit coupling, dispersion term or vibrational energy. Each run's spin is collinear and fixed. Open shells with no net spin were tried only on dangling bonds in a covalent crystal, or where some moments had turned over by themselves. Holes on separate anions were mostly tried only with parallel spins, so their net spin is undecided.", "known_error": "Against 60 measured levels of pairs, most of them in Si and none a deep one in an oxide, this method's HSE06 missed by 0.09 eV on average and by at most 0.42, so close levels or spins may be in the wrong order, and 14 of the 60 came out metastable or at or beyond a band's edge. Against 18 measured binding energies HSE06 missed by 0.21 eV on average and by at most 0.74, nearly always binding too strongly. Other functionals' values weren't checked against measurements. Levels in wide-gap oxides and nitrides are probably less sure, since they move with the share of exact exchange. The large cell moved about 95% of r²SCAN's levels and bindings by 0.09 eV or less, though it tends to move a layered host's further. Searching 61 defects again, with three times the random moves, found a lower state in HSE06 for 5 of them, by 0.2 to 0.5 eV, and at 7 of 183 stable charges.", "definitions": "The two parts are nearest neighbours of their kinds of site, and an interstitial lies beside its partner or on an atom beside it. A binding energy is the separate parts' energy less the pair's, so it's positive where they attract. At a fixed charge the parts share it in the cheapest way that their counted states allow, which may leave a hole (h⁺) or an electron (e⁻) to the crystal. At a given Fermi level each has its own stable charge, and electrons come and go at that level. A neutral defect is the lowest of its neutral state and its charged ones with their carriers given to the crystal, at the band's edge or self-trapped. Each charge has the lowest sites, shape and spin that were found for it, so a level may join states on unlike sites. Levels are thermodynamic. Stable charges, structures and unlabelled values are HSE06's. A level at or just beyond an edge is of a localised state, and may lie inside the real gap, above all where HSE06's is too narrow. Another functional's values are for the same charges, from its own valence band, and may lie outside its own gap. They're left out where no such state was obtained in it, or its lowest isn't counted. A state isn't counted if a carrier has over 30% of its weight spread on the far half of the atoms, so shallow, hydrogen-like levels are missing, and such a donor or acceptor shows as charged across the gap. Nor is one in which the host breaks down at an extreme charge, by joining its anions with more holes than the parts bring or by further atoms leaving their sites, though most that have a milder charge's shape do count, as do most pairs with v_O at +2. Such states weren't searched in full. A state's energy is its cell's less the perfect cell's, with its electrons exchanged at the valence band's top and no reservoir for its atoms. Its nearest atoms are in Å from its middle. An atom's moment is the spin in its share of the cell, which can be a neighbour's dangling bond's. A small v is a vacancy.", "notes_with_values_in_HSE06_unless_they_name_another_method": [], "band_gap_eV": {"HSE06": 0.75, "r2SCAN": 0.35}, "binding_energies": {"at_fixed_charge": [{"reaction": "B_Ge(-1) + C_Ge(0) → B_Ge–C_Ge(-1)", "binding_eV": {"HSE06": -0.46, "r2SCAN": -0.42, "r2SCAN_in_the_large_cell": -0.4}}], "by_fermi_level_in_HSE06": [{"fermi_level": "the valence band's top", "reaction": "B_Ge(-1) + C_Ge(0) → B_Ge–C_Ge(-1)", "binding_eV": {"HSE06": -0.46}}, {"fermi_level": "mid-gap", "reaction": "B_Ge(-1) + C_Ge(0) → B_Ge–C_Ge(-1)", "binding_eV": {"HSE06": -0.46}}, {"fermi_level": "the conduction band's bottom", "reaction": "B_Ge(-1) + C_Ge(0) → B_Ge–C_Ge(-1)", "binding_eV": {"HSE06": -0.46}}], "between_neutral_defects_in_HSE06": {"binding_eV": {"HSE06": -0.46}, "with_their_carriers_in_the_crystal": ["B_Ge–C_Ge(-1)", "B_Ge(-1)"]}, "further_apart_in_r2SCAN": {"charge": -1, "about": "Some pairings beyond nearest neighbours, on the nearest pair's kinds of site, each relaxed once at its spin, with no search. A negative energy means that it's bound more strongly.", "pairings": [{"sites_apart_Å": 4.01, "energy_above_the_nearest_pair_eV": {"r2SCAN": -0.27}}, {"sites_apart_Å": 4.71, "energy_above_the_nearest_pair_eV": {"r2SCAN": -0.45}}, {"sites_apart_Å": 5.68, "energy_above_the_nearest_pair_eV": {"r2SCAN": -0.41}}]}}, "stable_charges_in_HSE06": [-1], "charge_transition_levels": [], "parts_alone": {"B_Ge": {"stable_charges_in_HSE06": [-1], "charge_transition_levels": []}, "C_Ge": {"stable_charges_in_HSE06": [0], "charge_transition_levels": []}}, "states": [{"method": "HSE06, with r²SCAN's change to the finer mesh in its energy", "charge": 0, "stable_for_fermi_levels_eV": null, "net_spin_μB": 1, "structure": "One B lies 0.55 Å from a 4-fold site of Ge, with 3 Ge at 2.08 to 2.09 Å. One C lies 0.50 Å from a 4-fold site of Ge, with 3 Ge at 1.99 Å. Those two atoms are 3.51 Å apart. Its largest moments, in μB, are 0.55 on C.", "energy_eV": {"HSE06": 8189.68}, "of_which_Kumagai_Oba_correction_eV": 0}, {"method": "HSE06, with r²SCAN's change to the finer mesh in its energy", "charge": -1, "stable_for_fermi_levels_eV": [0.0, 0.75], "net_spin_μB": 0, "structure": "One B lies 0.47 Å from a 4-fold site of Ge, with 1 C at 1.71 Å and 3 Ge at 2.24 to 2.25 Å. One C lies on a 4-fold site of Ge, with 1 B at 1.71 Å and 3 Ge at 2.13 to 2.14 Å. Those two atoms are 1.71 Å apart.", "energy_eV": {"HSE06": 8188.811}, "of_which_Kumagai_Oba_correction_eV": 0.14, "nearest_atoms": ["B -0.49 -0.49 -0.50", "C 0.49 0.49 0.50", "Ge 1.79 -0.59 1.79", "Ge -0.59 1.79 1.79", "Ge 1.79 1.79 -0.59", "Ge -1.91 0.52 -1.91", "Ge 0.52 -1.91 -1.91", "Ge -1.91 -1.91 0.51"]}], "search": {"charges_tried": [-3, -2, -1, 0, 1], "r2SCAN_relaxations_in_the_small_cell": 223, "r2SCAN_relaxations_in_the_main_cell": 14, "HSE06_relaxations": 2}, "host_crystal": {"lattice": "relaxed in r²SCAN", "primitive_cell_Å": ["0.0000 2.8377 -2.8377", "-2.8373 -2.8377 0.0000", "0.0000 2.8377 2.8377"], "atoms_Å": ["Ge -2.1280 0.7094 -2.1283", "Ge -0.7093 2.1283 2.1283"], "static_permittivity_in_r2SCAN_xx_yy_zz": [17.6, 17.6, 17.6], "supercells": {"small": {"atoms": 64, "nearest_image_Å": 11.3}, "main": {"atoms": 216, "nearest_image_Å": 17.0, "matrix": [[3, 6, 3], [3, 0, 3], [3, 0, -3]], "k_point": [0.23, -0.23, -0.25]}, "large": {"atoms": 440, "nearest_image_Å": 23.7}}}, "run_times": ["search of many r²SCAN relaxations, four at a time, in the small cell, 8 runs (64 atoms): 558 to 2,150 s each on 16 vCPUs (AMD EPYC, Intel Xeon).", "r²SCAN relaxation, in the main cell: 79 s on 32 vCPUs (AMD EPYC).", "r²SCAN relaxation, in the main cell, 17 runs: 6 to 14 s each on one H100.", "HSE06 band edges, in the primitive cell (2 atoms): 10 s on 32 vCPUs (AMD EPYC).", "r²SCAN band edges, in the primitive cell, 2 runs (2 atoms): 6 to 20 s each on 32 vCPUs (AMD EPYC).", "HSE06 relaxation, in the main cell, 3 runs: 16 to 44 s each on one H100.", "r²SCAN single point, in the main cell on 2×2×2 k-points: 239 s on 32 vCPUs (AMD EPYC).", "r²SCAN single point, in the main cell on 2×2×2 k-points, 10 runs: 10 to 20 s each on one H100.", "r²SCAN single point, in the main cell, 2 runs: 5 to 8 s each on one H100.", "r²SCAN relaxation, in the large cell, 2 runs: 14 to 19 s each on one H100."]}